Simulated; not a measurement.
{"formula": "LaGaO3", "space_group": "Pnma", "property": "an insulator's quasiparticle gap, as photoemission measures it", "method": {"name": "G₀W₀, starting from the crystal as relaxed in r²SCAN", "program": "dft", "settings": {"start": "HSE06"}, "as_run": ["G₀W₀ from HSE06, by the DFT code, on the structure that r²SCAN relaxed in the DFT code, with the screening's full dependence on frequency and without spin–orbit coupling or phonons."], "by_quantity": ["band gap, least direct gap: G₀W₀ from HSE06"], "in_general": "One step of many-body perturbation theory corrects a starting functional's band edges for screened exchange and correlation. Excitons, phonons and spin–orbit coupling, which usually lower absorption edges, are left out. Started from r²SCAN it averaged 0.1 eV above 24 simple solids' measured gaps, and started from HSE06 0.3, scattering by 0.2. From r²SCAN, shallow filled d levels left gaps too narrow, by 1.4 eV in CuCl and 0.5 in ZnO, probably partly because our basis is incomplete. The DFT code calculates the quasiparticle levels. Our own scripts extrapolate them in plane waves and k-points, interpolate the corrections onto the crystal's denser bands, and for heavy atoms may estimate spin–orbit coupling from its effect in r²SCAN."}, "notes": ["G₀W₀ from HSE06, by the DFT code, on the structure that r²SCAN relaxed in the DFT code, with the screening's full dependence on frequency and without spin–orbit coupling or phonons."], "structure": {"cell": {"a": 5.501, "b": 7.782, "c": 5.522}, "sites": [["La", "4c", 0.0203, 0.25, 0.4947], ["Ga", "4a", 0, 0, 0], ["O", "4c", -0.0086, 0.25, 0.9307], ["O", "8d", 0.2261, 0.5371, 0.7267]], "relaxed_in": "r²SCAN", "starting_structure": "a measured one from the Crystallography Open Database"}, "values": {"band_gap_by_G₀W₀_from_HSE06_in_eV": 6.4, "least_direct_gap_by_G₀W₀_from_HSE06_in_eV": 6.49, "excess_of_the_least_direct_gap_over_the_band_gap_by_G₀W₀_from_HSE06_in_eV": 0.09}, "notes_on_the_results": {"notes": ["Band gap by G₀W₀: 6.40 eV, indirect, from the zone-boundary point k = (0.5, 0, 0.5) to Γ. The least direct gap is 6.49 eV, at Γ. Here k is in the reciprocal axes of the conventional cell.", "In HSE06, G₀W₀'s two edge states lie 5.42 eV apart. With bare exact exchange in place of HSE06's exchange and correlation they would lie 14.1 eV apart, so screening takes back 7.7 eV. The quasiparticles' weights Z are 0.80 at the top and 0.85 at the bottom.", "Convergence: 32 k-points, with the screening and the empty bands cut off at 100 eV, give an unconverged 6.07 eV. Extrapolating the mesh, from 16 and 32 points, changes that by −0.01 eV. Extrapolating the basis, by runs with harder PAW files and cutoffs of up to 260 eV on a coarser mesh, from r²SCAN, and by a remainder that is fitted to higher cutoffs in small cells, changes it by +0.33 eV. The numerical error is about ±0.10 eV, mostly from the basis.", "Spin–orbit coupling changes r²SCAN's gap by under 0.02 eV."], "on_the_method": {"caveats": ["The numerical error is about ±0.10 eV, mostly from the basis."], "uncertainty_of_the_calculation": {"band gap": "0.1 eV"}}}, "run_times": {"this_calculation": ["G₀W₀@HSE06 quasiparticle energies with their ground state, 2 runs (20 atoms, 621 bands, 100 eV screening cutoff): 8.2 min (16 k-points) and 15 min (32 k-points) on 16 vCPUs.", "G₀W₀@r²SCAN quasiparticle energies with their ground state, 3 runs (20 atoms, 2 k-points): from 35 s (621 bands, 100 eV screening cutoff) to 10 min (1,238 bands, 165 eV screening cutoff) on 4 vCPUs (AMD EPYC), summing to 12 min.", "G₀W₀@r²SCAN quasiparticle energies with their ground state (20 atoms, 2 k-points, 2,351 bands, 260 eV screening cutoff): 6.6 min on 16 vCPUs (AMD EPYC).", "r²SCAN single point with band energies (20 atoms, 36 k-points, bands at 6 k-points): 6 s on 4 vCPUs (AMD EPYC).", "r²SCAN+SOC single point with band energies (20 atoms, 36 k-points, with a search for the band edges over many further k-points): 3.6 min on 16 vCPUs (AMD EPYC).", "Together these used 9.8 vCPU-hours."]}}